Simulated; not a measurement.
{"formula": "Pt6InSn", "space_group": "P4/mmm", "property": "Bader charges", "method": {"name": "r²SCAN, with Bader's analysis of the density", "program": "our DFT code", "known_error": "In our tests on over 100 crystals, our DFT code's and VASP's mean charges of an element differed by 0.01 e in the median, and by about 0.3 e at most, in perchlorates, where our DFT code's match a calculation with all the electrons."}, "notes": ["A Bader charge is not an oxidation state: in a salt it's usually smaller, and in an alloy it also counts how the atoms share the space.", "Our own script averages the atoms' charges, and gives any maximum of the density on a bond between two like atoms of a non-metal or metalloid to those atoms.", "Electrons between the atoms, as in an electride, count as an atom's unless the density has a maximum there.", "The values leave out spin–orbit coupling."], "values": {"mean_charges_e": {"Pt": -0.4, "In": 1.13, "Sn": 1.25}, "mean_basin_volumes_Å3": {"Pt": 17.3, "In": 12.8, "Sn": 13.4}}, "structure": {"cell": {"a": 4.017, "c": 8.039}, "sites": [["Pt", "1a", 0, 0, 0], ["Pt", "1b", 0, 0, 0.5], ["Pt", "4i", 0, 0.5, 0.2505], ["In", "1c", 0.5, 0.5, 0], ["Sn", "1d", 0.5, 0.5, 0.5]], "relaxed_in": "r²SCAN", "starting_structure": "a calculated one from the Alexandria database"}, "ground_state": {"method": "r²SCAN", "program": "our DFT code", "energy_above_hull_meV_per_atom": 0, "magnetic_order": "none"}, "run_times": {"this_property": ["Our DFT code, r²SCAN single point with Bader charges (8 atoms, 648 k-points): 22 s on 4 vCPUs (AMD EPYC)."]}}